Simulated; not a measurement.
{"formula": "C8H8Cl2Pt", "space_group": "P2_1/c", "property": "electric field gradients and quadrupole couplings", "method": {"name": "r²SCAN+rVV10", "program": "dft", "known_error": "In our tests on 74 crystals, 83 quadrupole couplings of various elements lay typically 10% from the measured ones, and within 25% four times in five, though small ones can be far off."}, "notes": ["The gradients are for atoms at rest. Vzz is the tensor's principal value of largest size. A coupling is the size of eQVzz/h, for the isotope's tabulated quadrupole moment Q (Stone, IAEA, INDC(NDS)-0833, 2021). A site's number counts its element's sites in the structure's order.", "Spin–orbit coupling is left out, which can move the gradients at and beside Pt. In our tests it moved some heavy elements' by next to nothing, and Bi's in Bi₂Se₃ by over half.", "Our tests had no ²H. Where water or a CH₃, NH₃ or NH₄ group turns, a measured coupling is an average, and can be far smaller.", "The remaining notes are on the crystal's structure and ground state.", "In a crystal of molecules, the gap in r²SCAN+rVV10 was typically 35 to 45% narrower than by G₀W₀ in our tests."], "caution": "Some of these results are doubtful; see the notes after them.", "values": {"sites": {"Pt": {"Vzz_1e21_V_per_m2": null}, "C1": {"Vzz_1e21_V_per_m2": 3.74, "asymmetry": 0.12}, "C2": {"Vzz_1e21_V_per_m2": 3.86, "asymmetry": 0.15}, "C3": {"Vzz_1e21_V_per_m2": 3.62, "asymmetry": 0.1}, "C4": {"Vzz_1e21_V_per_m2": 3.96, "asymmetry": 0.17}, "C5": {"Vzz_1e21_V_per_m2": 2.52, "asymmetry": 0.77}, "C6": {"Vzz_1e21_V_per_m2": 2.54, "asymmetry": 0.76}, "C7": {"Vzz_1e21_V_per_m2": 2.43, "asymmetry": 0.82}, "C8": {"Vzz_1e21_V_per_m2": 2.87, "asymmetry": 0.69}, "H1": {"Vzz_1e21_V_per_m2": 2.73, "asymmetry": 0.06, "isotope": "2H", "quadrupole_coupling_size_MHz": 0.189, "highest_NQR_line_MHz": 0.144}, "H2": {"Vzz_1e21_V_per_m2": 2.74, "asymmetry": 0.06, "isotope": "2H", "quadrupole_coupling_size_MHz": 0.189, "highest_NQR_line_MHz": 0.145}, "H3": {"Vzz_1e21_V_per_m2": 2.82, "asymmetry": 0.05, "isotope": "2H", "quadrupole_coupling_size_MHz": 0.195, "highest_NQR_line_MHz": 0.149}, "H4": {"Vzz_1e21_V_per_m2": 2.74, "asymmetry": 0.04, "isotope": "2H", "quadrupole_coupling_size_MHz": 0.189, "highest_NQR_line_MHz": 0.144}, "H5": {"Vzz_1e21_V_per_m2": 2.8, "asymmetry": 0.06, "isotope": "2H", "quadrupole_coupling_size_MHz": 0.194, "highest_NQR_line_MHz": 0.148}, "H6": {"Vzz_1e21_V_per_m2": 2.75, "asymmetry": 0.04, "isotope": "2H", "quadrupole_coupling_size_MHz": 0.19, "highest_NQR_line_MHz": 0.145}, "H7": {"Vzz_1e21_V_per_m2": 2.79, "asymmetry": 0.06, "isotope": "2H", "quadrupole_coupling_size_MHz": 0.193, "highest_NQR_line_MHz": 0.148}, "H8": {"Vzz_1e21_V_per_m2": 2.81, "asymmetry": 0.05, "isotope": "2H", "quadrupole_coupling_size_MHz": 0.194, "highest_NQR_line_MHz": 0.148}, "Cl1": {"Vzz_1e21_V_per_m2": 20.5, "asymmetry": 0.25, "Vzz_axis": "towards a neighbouring Pt", "isotope": "35Cl", "quadrupole_coupling_size_MHz": 40.5, "highest_NQR_line_MHz": 20.5}, "Cl2": {"Vzz_1e21_V_per_m2": 20.5, "asymmetry": 0.25, "Vzz_axis": "towards a neighbouring Pt", "isotope": "35Cl", "quadrupole_coupling_size_MHz": 40.4, "highest_NQR_line_MHz": 20.4}}}, "structure": {"cell": {"a": 7.772, "b": 9.515, "c": 12.706, "beta": 118.35}, "sites": [["Pt", "4e", 0.0619, 0.2014, 0.158], ["C", "4e", 0.0695, 0.5029, 0.3404], ["C", "4e", 0.0999, 0.5985, 0.2656], ["C", "4e", 0.1833, 0.7098, 0.5185], ["C", "4e", 0.2133, 0.6931, 0.9445], ["C", "4e", 0.2234, 0.0282, 0.9635], ["C", "4e", 0.2776, 0.57, 0.5479], ["C", "4e", 0.286, 0.6755, 0.3056], ["C", "4e", 0.3378, 0.7252, 0.8889], ["H", "4e", 0.0492, 0.5725, 0.7028], ["H", "4e", 0.0033, 0.5905, 0.1698], ["H", "4e", 0.1313, 0.7477, 0.0776], ["H", "4e", 0.1843, 0.5831, 0.9532], ["H", "4e", 0.2881, 0.1325, 0.9812], ["H", "4e", 0.3754, 0.6505, 0.2632], ["H", "4e", 0.3892, 0.5521, 0.6397], ["H", "4e", 0.47, 0.6639, 0.9171], ["Cl", "4e", 0.2231, 0.1247, 0.611], ["Cl", "4e", 0.3529, 0.1371, 0.322]], "relaxed_in": "r²SCAN+rVV10", "starting_structure": "a measured one from the Crystallography Open Database"}, "ground_state": {"method": "r²SCAN+rVV10", "program": "dft", "energy_above_hull_meV_per_atom": 180, "magnetic_order": "none"}, "notes_on_the_results": {"notes": ["In 10²¹ V/m², Vzz comes out as +24.2 (asymmetry 0.11) at Pt. That isn't given as a value, since it's what is left of large parts that cancel, on which our codes have disagreed.", "By Löwdin's projections, Cl1's p orbital along the axis of Vzz holds 1.61 electrons, and the two across it 1.95 each on average; Cl2's p orbital along the axis of Vzz holds 1.60 electrons, and the two across it 1.95 each on average. These counts move charge from anions to cations, so they compare only between sites with like neighbours, and to about 0.03 electron. In our tests such counts followed large changes of a gradient, but not always those of about 10%.", "Where the asymmetry is near 1, Vzz's sign and axis say little."]}, "run_times": {"this_property": ["r²SCAN+rVV10 single point with electric field gradients (76 atoms, 54 k-points): 37 s on 16 vCPUs (Intel Xeon).", "r²SCAN+rVV10 single point (76 atoms, 54 k-points): 60 s on 16 vCPUs (Intel Xeon).", "Together these used 26 vCPU-minutes."]}}